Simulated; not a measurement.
{"formula": "Li2UPuN4", "space_group": "I-4m2", "property": "orbital make-up of the electronic states", "method": {"name": "r²SCAN, with Löwdin's projections of the states", "program": "our DFT code", "known_error": "In our tests on 61 crystals, our DFT code and VASP agreed within 0.05 eV on a centre and 1 point on a share nine times in ten, but another choice of orbitals often changes a share by 10 to 60% of itself, and typically moves a centre by 0.1 eV, or by 0.3 for an early metal's d and 0.7 for a metal's p."}, "notes": ["Our DFT code projects the states on free atoms' orbitals, made orthogonal by Löwdin's method, and our own script averages over energy, so counts and shares are approximate.", "A shell's centre is the mean energy of the middle 80% of its filled states, over all its element's atoms, and its marks are the means around their 10% and 90% points. Its count includes its share of the bonds, so a formally empty shell has one too.", "What a shell has below the lowest energy that is counted, as in the 2s bands of N, O and F, is left out, so its count can be short.", "Energies are from the valence-band top, and states are counted down to −12 eV. A shell may have gaps between its marks, so its centre is a mean and needn't be a level. Weight in a distant band can pull a mark far out, and the centre too.", "In reality the 5f states of U and Pu are much changed by spin–orbit coupling and by correlation, which are left out, so their figures are only a rough guide.", "The shares of the highest filled and the lowest empty state are means over any states that are degenerate with them. Those within 0.3 eV can differ, since a flatter band nearby can outweigh that state.", "The rest of the states lies in shells that aren't named, such as most elements' outer s, or in no orbital, as between the atoms. Most metals' empty p shells aren't projected on, so their neighbours' counts and shares take in part of that weight.", "The d shells of U and Pu are wide enough to take in part of the neighbours' states, so their weight in the filled states can be too high.", "The remaining notes are on the crystal's structure and ground state.", "A partly filled 5f shell has several states in r²SCAN, and a calculation can end in one that is up to 0.1 eV per atom above the lowest, with another gap and another ranking of the magnetic orders. In our tests against measurement, r²SCAN bound U₂N₃ too strongly, by 0.12 to 0.15 eV per atom, though it had UN's formation energy right.", "r²SCAN puts the filled 5f levels of plutonium too high and the empty ones too low, so the real gap may be much wider than r²SCAN's.", "With spin–orbit coupling a gap in r²SCAN is usually too narrow, so it needn't be nearer the real one than the gap without.", "r²SCAN can choose the wrong magnetic order, or give one to a crystal that really has none."], "caution": "The crystal's structure or ground state is in some doubt; see the notes after the results.", "values": {"filled_shells": {"U 6d": {"electrons_per_atom": 2.0, "centre_eV": -3.58, "lower_mark_eV": -5.0, "upper_mark_eV": -2.0}, "U 5f": {"electrons_per_atom": 2.6, "centre_eV": -1.96, "lower_mark_eV": -3.6, "upper_mark_eV": -0.6}, "Pu 6d": {"electrons_per_atom": 1.9, "centre_eV": -3.23, "lower_mark_eV": -6.2, "upper_mark_eV": -1.6}, "Pu 5f": {"electrons_per_atom": 4.9, "centre_eV": -1.3, "lower_mark_eV": -3.0, "upper_mark_eV": -0.3}, "N 2p": {"electrons_per_atom": 3.8, "centre_eV": -2.67, "lower_mark_eV": -4.1, "upper_mark_eV": -1.2}}, "shares_within_0.3_eV_of_the_valence_band_top_percent": {"Pu 5f": 61, "N 2p": 22, "U 5f": 10, "Pu 6d": 1, "U 6d": 1, "the rest": 4}, "shares_within_0.3_eV_of_the_conduction_band_bottom_percent": {"Pu 5f": 60, "U 5f": 31, "N 2p": 3, "Pu 6d": 3, "U 6d": 2, "the rest": 2}, "shares_of_the_highest_filled_state_percent": {"Pu 5f": 44, "N 2p": 34, "U 5f": 16, "U 6d": 1, "the rest": 4}, "shares_of_the_lowest_empty_state_percent": {"Pu 5f": 73, "U 5f": 21, "Pu 6d": 4, "U 6d": 1}, "other_spins_edge_below_the_valence_band_top_eV": 0.59, "other_spins_edge_above_the_conduction_band_bottom_eV": 0.32, "top_and_bottom_have_opposite_spins": false}, "structure": {"cell": {"a": 4.359, "c": 11.11}, "sites": [["Li", "2a", 0, 0, 0], ["Li", "2c", 0, 0.5, 0.25], ["U", "2b", 0, 0, 0.5], ["Pu", "2d", 0, 0.5, 0.75], ["N", "4e", 0, 0, 0.3033], ["N", "4f", 0, 0.5, 0.5308]], "relaxed_in": "r²SCAN", "starting_structure": "a calculated one from the Alexandria database"}, "ground_state": {"method": "r²SCAN", "program": "our DFT code", "energy_above_hull_meV_per_atom": 0, "magnetic_order": "ferromagnetic", "kind_of_order_is_decided_in_this_method": false}, "notes_on_the_results": {"notes": ["The remaining notes are on the crystal's structure and ground state.", "The ground state's moments on plutonium are the spins alone, without the orbital moments that spin–orbit coupling brings. The real moments on plutonium, and their order, may be quite different, or they may vanish.", "The magnetic order is undecided, since an order that lay near or below parallel spins in rougher runs has no final run on this structure.", "A distortion to a lower symmetry strains the crystal by up to 0.2% and shifts atoms by up to 0.02 Å, which is averaged out in the structure that is given."]}, "run_times": {"this_property": ["Our DFT code, r²SCAN single point with density of states (16 atoms, 196 k-points, 1,372-point k-mesh for the density of states, spin-polarised): 2.2 min on 16 vCPUs (AMD EPYC)."]}}